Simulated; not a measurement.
{"formula": "Mg2HfPt3", "space_group": "P-3m1", "property": "plasma frequency and Fermi velocity", "method": {"name": "r²SCAN", "program": "The DFT code and BoltzTraP2 26.3.1", "known_error": "In our tests on 28 metals, its plasma frequencies missed the measured ones by 13% in the median and were mostly too high, most of all in the magnets Fe and FeSn, at 1.7 and 2.6 times the measured."}, "notes": ["BoltzTraP2 interpolated the bands from 2234 irreducible k-points. The sums over the Fermi surface are at 300 K, without spin–orbit coupling. The plasma frequency is Drude's, unscreened. All electrons are taken to have one mean free path λ, which isn't calculated. Correlations that make electrons heavier are left out."], "values": {"plasma_frequency_eV": 5.75, "rms_fermi_velocity_1e5_m_per_s": 6.9, "resistivity_times_mean_free_path_1e-16_ohm_m2": 10.8, "lowest_plasma_frequency_eV": 5.61, "highest_plasma_frequency_eV": 5.81, "resistivity_times_mean_free_path_along_best_axis_1e-16_ohm_m2": 10.6, "resistivity_times_mean_free_path_along_worst_axis_1e-16_ohm_m2": 11.3}, "structure": {"cell": {"a": 4.561, "c": 11.085}, "sites": [["Mg", "1a", 0, 0, 0], ["Mg", "1b", 0, 0, 0.5], ["Mg", "2d", "1/3", "2/3", 0.158], ["Hf", "2d", "1/3", "2/3", 0.6689], ["Pt", "2c", 0, 0, 0.2514], ["Pt", "2d", "1/3", "2/3", 0.4117], ["Pt", "2d", "1/3", "2/3", 0.9122]], "relaxed_in": "r²SCAN", "starting_structure": "a calculated one from the Alexandria database"}, "ground_state": {"method": "r²SCAN", "program": "dft", "energy_above_hull_meV_per_atom": 24, "magnetic_order": "none"}, "notes_on_the_results": {"notes": ["The plasma frequency is 5.81 eV in the ab plane and 5.61 along c, with a root mean square of 5.75. On their own k-mesh, these sums have 0.44 states per eV and atom at the Fermi level.", "The resistivity times λ is 10.6 × 10⁻¹⁶ Ω m² in the ab plane and 11.3 along c, with a harmonic mean of 10.8."]}, "run_times": {"this_property": ["r²SCAN single point with band energies (12 atoms, 243 k-points, bands at 54 k-points): 25 s on 4 vCPUs (AMD EPYC).", "r²SCAN single point with band energies, 10 runs (12 atoms, 243 k-points): from 10 s (bands at 119 k-points) to 37 s (bands at 846 k-points) on 16 vCPUs (AMD EPYC), summing to 4.2 min.", "BoltzTraP2, band interpolation and Boltzmann transport, 5 runs (12 atoms): from 4 s (7 bands, 54 irreducible k-points) to 34 s (7 bands, 2,234 irreducible k-points) on 4 vCPUs (AMD EPYC), summing to 59 s.", "Together these used 74 vCPU-minutes."]}}